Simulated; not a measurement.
{"material": "amorphous Ga₀.₈Sn₀.₂O₁.₆ on GaN", "family": "amorphous insulators on GaN and silicon carbide", "design": {"channel": "GaN", "host": "Ga", "guest": "Sn", "share": 0.2, "nitrogen": 0}, "what": "one cell of amorphous Ga₀.₈Sn₀.₂O₁.₆", "formula": "Ga36Sn9O72", "method": "Quenched from the melt with the learned potential PET-MAD, which also gave the vibrations, and relaxed with its cell in r²SCAN (our DFT code). The gap with vibrations is from one snapshot, so its difference from the gap at rest is noisy. A gap is at Γ. It passes over one filled level for every 20 anions, and up to as many empty ones that are spread over fewer than ten atoms. The optical permittivity is from r²SCAN in VASP.", "check_against_measurements": {"summary": "Barriers for holes were compared with 18 photoemission values from three groups, mostly of simple oxides on GaN. A change of insulator within one group's values was 0.63 eV off, against 1.03 eV for predicting no change, but among the metal oxides alone it was hardly better than predicting no change. Barriers for electrons failed the same check (1.6 eV off, no better than no change), and oxynitrides, the interface's own dipole and the other properties are unchecked.", "properties": {"barrier for holes": {"bar": "missed, with an error in a change of 0.63 eV, where 0.5 was allowed and predicting no change gives 1.03", "least_change_taken_as_resolved": "0.65 eV"}}, "failed": {"barrier for electrons": "an error in a change of 1.63 eV, against a bar of 0.50 and 1.60 for predicting no change"}}, "known_limit": "Against 12 measured cases on GaN and SiC, ten of this method's conduction edges were within about 0.8 eV, as often high as low. MgO's was about 3 eV too low, and that of an oxide of Al and Ti 1.5 eV too high. So a change in the barrier for electrons between insulators was no better than predicting none.", "caveats": ["By our own rule, a cell is partly crystallised if its cations' strongest Bragg peak is over half a perfect crystal's. Glassy ones have 0.15 to 0.4 of it, and some lie between.", "The hybrid's gaps of these glasses can miss those of real films by about 2 eV either way. Silica's is 9.9 eV against a measured 8.9 (Afanas'ev and Stesmans, 2000), and MgO's barriers on GaN are 2.3 eV for holes and 0.1 for electrons, against a measured 1.2 and 2.8 (Supardan and colleagues, 2019)."], "quench_ps": 15.0, "partly_crystallised": false, "density_g_cm3": 5.508, "optical_permittivity_zz": 3.688, "gap_ev": {"r2scan": 2.362, "hse06": 3.489, "dielectric_dependent_pbe0": 4.437, "dielectric_dependent_pbe0_with_vibrations": 4.248}, "cations": {"Ga": {"anions_around": 4.472, "median_bond_angstrom": 1.885}, "Sn": {"anions_around": 5.778, "median_bond_angstrom": 2.061}}, "largest_force_left_ev_angstrom": 0.021, "structure_from_learned_potential": {"lattice_angstrom": [[11.271, 0.0, 0.0], [0.0, 11.271, 0.0], [0.0, 0.0, 11.271]], "sites_fractional": [["O", 0.6927, 0.5552, 0.2644], ["O", 0.873, 0.4608, 0.4887], ["O", 0.8406, 0.0683, 0.7875], ["O", 0.9248, 0.3183, 0.2189], ["Ga", 0.1864, 0.0674, 0.7747], ["Ga", 0.5142, 0.6689, 0.4617], ["Ga", 0.5318, 0.5209, 0.1935], ["Ga", 0.8209, 0.7051, 0.8041], ["O", 0.1291, 0.4018, 0.3597], ["O", 0.9542, 0.5582, 0.2457], ["O", 0.2078, 0.9658, 0.1704], ["Ga", 0.9617, 0.0051, 0.8904], ["Sn", 0.8796, 0.9654, 0.6408], ["O", 0.3729, 0.8441, 0.7944], ["Ga", 0.5586, 0.2362, 0.2652], ["Ga", 0.8517, 0.3173, 0.5911], ["Ga", 0.5748, 0.548, 0.7174], ["O", 0.4702, 0.5565, 0.3414], ["O", 0.7816, 0.8237, 0.6929], ["Ga", 0.2848, 0.8205, 0.3405], ["O", 0.4678, 0.1302, 0.1718], ["Ga", 0.1137, 0.949, 0.551], ["O", 0.98, 0.8381, 0.5557], ["Ga", 0.0461, 0.4225, 0.2161], ["O", 0.9074, 0.853, 0.9135], ["O", 0.3395, 0.3988, 0.5046], ["Ga", 0.4893, 0.4304, 0.4464], ["Sn", 0.8374, 0.442, 0.8745], ["O", 0.1664, 0.925, 0.3965], ["O", 0.2578, 0.3301, 0.7425], ["O", 0.2214, 0.6997, 0.2611], ["O", 0.3894, 0.5113, 0.0933], ["O", 0.9742, 0.0748, 0.0366], ["Ga", 0.969, 0.746, 0.4241], ["O", 0.9776, 0.6622, 0.7559], ["O", 0.7366, 0.5571, 0.7508], ["O", 0.7129, 0.001, 0.5619], ["O", 0.4718, 0.1965, 0.6114], ["O", 0.5671, 0.0984, 0.3825], ["Ga", 0.0378, 0.6088, 0.9085], ["Ga", 0.3195, 0.0851, 0.2392], ["Ga", 0.7678, 0.8638, 0.9926], ["O", 0.5427, 0.7536, 0.6284], ["Sn", 0.871, 0.1818, 0.1257], ["O", 0.9831, 0.054, 0.5267], ["O", 0.1882, 0.6351, 0.839], ["O", 0.467, 0.4197, 0.729], ["O", 0.5691, 0.3644, 0.1525], ["Ga", 0.0445, 0.4526, 0.4969], ["O", 0.8142, 0.7721, 0.126], ["Ga", 0.2014, 0.1703, 0.9926], ["Ga", 0.5381, 0.9406, 0.3589], ["Sn", 0.4193, 0.266, 0.8039], ["O", 0.1279, 0.4751, 0.6444], ["O", 0.0444, 0.978, 0.7488], ["O", 0.801, 0.2173, 0.4644], ["O", 0.5612, 0.5391, 0.5512], ["O", 0.3573, 0.0993, 0.8018], ["Ga", 0.362, 0.0989, 0.5394], ["Ga", 0.6344, 0.8854, 0.6529], ["O", 0.3832, 0.3362, 0.2721], ["Ga", 0.649, 0.3137, 0.0212], ["O", 0.0808, 0.6751, 0.0556], ["Ga", 0.0903, 0.3517, 0.7803], ["O", 0.8712, 0.6042, 0.9443], ["O", 0.0648, 0.6262, 0.4878], ["O", 0.1993, 0.0083, 0.9394], ["O", 0.7089, 0.243, 0.6772], ["Ga", 0.6917, 0.1283, 0.8136], ["O", 0.6941, 0.1753, 0.1578], ["O", 0.5895, 0.9983, 0.7674], ["O", 0.5704, 0.6681, 0.1186], ["Ga", 0.5809, 0.027, 0.1032], ["Ga", 0.3112, 0.4588, 0.6555], ["O", 0.2223, 0.2031, 0.1519], ["O", 0.6677, 0.4676, 0.9546], ["Ga", 0.0699, 0.9628, 0.2635], ["O", 0.195, 0.8218, 0.6274], ["O", 0.3349, 0.2785, 0.9694], ["O", 0.3909, 0.9338, 0.2888], ["O", 0.9699, 0.0928, 0.2774], ["O", 0.9978, 0.8163, 0.2735], ["Ga", 0.9596, 0.7016, 0.1593], ["Ga", 0.823, 0.5349, 0.3551], ["Sn", 0.1247, 0.6604, 0.6594], ["Ga", 0.3431, 0.6878, 0.8526], ["Ga", 0.3221, 0.3536, 0.1183], ["Ga", 0.2657, 0.3163, 0.3816], ["O", 0.577, 0.2203, 0.8965], ["O", 0.221, 0.062, 0.614], ["O", 0.598, 0.7886, 0.3926], ["Sn", 0.2459, 0.6172, 0.1158], ["Ga", 0.6101, 0.6246, 0.9655], ["O", 0.9184, 0.3569, 0.7351], ["O", 0.6308, 0.9151, 0.2147], ["Ga", 0.2858, 0.9071, 0.0364], ["O", 0.1751, 0.449, 0.1217], ["O", 0.2903, 0.1522, 0.395], ["O", 0.0146, 0.287, 0.527], ["O", 0.4446, 0.9594, 0.0124], ["O", 0.5938, 0.316, 0.4097], ["Ga", 0.9535, 0.1744, 0.4208], ["Sn", 0.6882, 0.7402, 0.2456], ["O", 0.4442, 0.9553, 0.5363], ["O", 0.3215, 0.6267, 0.6671], ["O", 0.8191, 0.7005, 0.3827], ["Sn", 0.3712, 0.8105, 0.6181], ["O", 0.3625, 0.7366, 0.4582], ["O", 0.4916, 0.6188, 0.8507], ["Ga", 0.454, 0.9764, 0.852], ["Sn", 0.6364, 0.1719, 0.5287], ["O", 0.8086, 0.2855, 0.9753], ["O", 0.6857, 0.7539, 0.9028], ["O", 0.6975, 0.0103, 0.9877], ["O", 0.3151, 0.7476, 0.0119], ["O", 0.0306, 0.4415, 0.9064], ["O", 0.109, 0.1973, 0.8546]]}, "structure_after_r2scan": {"lattice_angstrom": [[11.237, 0.21, -0.185], [0.21, 11.228, -0.001], [-0.185, -0.001, 11.312]], "sites_fractional": [["O", 0.6927, 0.5559, 0.2637], ["O", 0.8749, 0.4669, 0.4868], ["O", 0.8408, 0.0587, 0.7984], ["O", 0.9221, 0.3313, 0.1997], ["Ga", 0.1855, 0.064, 0.7749], ["Ga", 0.5166, 0.6684, 0.4607], ["Ga", 0.5338, 0.5245, 0.1903], ["Ga", 0.8085, 0.6885, 0.7894], ["O", 0.1233, 0.3968, 0.3582], ["O", 0.9571, 0.5648, 0.2428], ["O", 0.211, 0.9648, 0.1714], ["Ga", 0.9707, 0.0001, 0.9015], ["Sn", 0.8813, 0.9602, 0.6499], ["O", 0.3735, 0.8426, 0.7956], ["Ga", 0.5586, 0.2368, 0.267], ["Ga", 0.854, 0.3247, 0.589], ["Ga", 0.565, 0.5448, 0.7166], ["O", 0.4702, 0.5612, 0.3354], ["O", 0.7801, 0.822, 0.6937], ["Ga", 0.2853, 0.8253, 0.3388], ["O", 0.4702, 0.1294, 0.1735], ["Ga", 0.1122, 0.9499, 0.5466], ["O", 0.9797, 0.8368, 0.5526], ["Ga", 0.0469, 0.4259, 0.2109], ["O", 0.9227, 0.8518, 0.9369], ["O", 0.3338, 0.4026, 0.5015], ["Ga", 0.4789, 0.4327, 0.4383], ["Sn", 0.839, 0.4343, 0.878], ["O", 0.1614, 0.9274, 0.3933], ["O", 0.2564, 0.3272, 0.7375], ["O", 0.2223, 0.706, 0.2576], ["O", 0.3888, 0.5112, 0.0913], ["O", 0.9865, 0.0766, 0.0457], ["Ga", 0.9715, 0.7522, 0.4145], ["O", 0.9714, 0.6627, 0.749], ["O", 0.7291, 0.5443, 0.7474], ["O", 0.7138, 0.0033, 0.5673], ["O", 0.4704, 0.1947, 0.6159], ["O", 0.5689, 0.0992, 0.3872], ["Ga", 0.0356, 0.6103, 0.9022], ["Ga", 0.3225, 0.0861, 0.2405], ["Ga", 0.7714, 0.859, 0.9846], ["O", 0.5473, 0.749, 0.6316], ["Sn", 0.8745, 0.1828, 0.1271], ["O", 0.9783, 0.0555, 0.5391], ["O", 0.1842, 0.6405, 0.8354], ["O", 0.4624, 0.4172, 0.7329], ["O", 0.5656, 0.3642, 0.1525], ["Ga", 0.0462, 0.4531, 0.4947], ["O", 0.8048, 0.7617, 0.1194], ["Ga", 0.2047, 0.1732, 0.9904], ["Ga", 0.5437, 0.9421, 0.363], ["Sn", 0.4178, 0.2628, 0.8049], ["O", 0.1247, 0.4787, 0.6439], ["O", 0.0466, 0.9709, 0.7577], ["O", 0.799, 0.2234, 0.4686], ["O", 0.5508, 0.5341, 0.5514], ["O", 0.3569, 0.0971, 0.8049], ["Ga", 0.3616, 0.0962, 0.546], ["Ga", 0.6291, 0.8893, 0.6506], ["O", 0.3833, 0.336, 0.2762], ["Ga", 0.6501, 0.3129, 0.0242], ["O", 0.0782, 0.6712, 0.052], ["Ga", 0.0917, 0.3525, 0.777], ["O", 0.8696, 0.6014, 0.9341], ["O", 0.0666, 0.6279, 0.4813], ["O", 0.2016, 0.0097, 0.9408], ["O", 0.7096, 0.2422, 0.683], ["Ga", 0.6926, 0.1288, 0.8157], ["O", 0.6986, 0.1781, 0.1575], ["O", 0.5907, 0.9976, 0.7716], ["O", 0.5663, 0.6722, 0.1148], ["Ga", 0.5833, 0.0253, 0.1043], ["Ga", 0.3081, 0.4577, 0.6538], ["O", 0.2259, 0.2044, 0.1503], ["O", 0.6744, 0.4684, 0.9639], ["Ga", 0.069, 0.9674, 0.2529], ["O", 0.1949, 0.8221, 0.6247], ["O", 0.3342, 0.2799, 0.9692], ["O", 0.3937, 0.9356, 0.2955], ["O", 0.9681, 0.0996, 0.2825], ["O", 0.9929, 0.8247, 0.2643], ["Ga", 0.9584, 0.7067, 0.1518], ["Ga", 0.8297, 0.5401, 0.3492], ["Sn", 0.118, 0.6659, 0.6553], ["Ga", 0.3397, 0.6877, 0.8543], ["Ga", 0.3257, 0.3542, 0.1184], ["Ga", 0.2645, 0.3136, 0.3808], ["O", 0.577, 0.221, 0.8992], ["O", 0.2202, 0.059, 0.615], ["O", 0.598, 0.7856, 0.3931], ["Sn", 0.245, 0.6186, 0.1154], ["Ga", 0.6132, 0.6274, 0.9653], ["O", 0.9184, 0.3575, 0.7348], ["O", 0.6346, 0.9181, 0.2223], ["Ga", 0.2907, 0.9069, 0.0387], ["O", 0.1783, 0.451, 0.1261], ["O", 0.2928, 0.1501, 0.3969], ["O", 0.0166, 0.2876, 0.5291], ["O", 0.4488, 0.9543, 0.0148], ["O", 0.5901, 0.3169, 0.4122], ["Ga", 0.9516, 0.1729, 0.4293], ["Sn", 0.6859, 0.7414, 0.2433], ["O", 0.4494, 0.9513, 0.5474], ["O", 0.3193, 0.6258, 0.6675], ["O", 0.8212, 0.7067, 0.3755], ["Sn", 0.372, 0.8048, 0.6207], ["O", 0.3629, 0.7384, 0.4584], ["O", 0.4905, 0.6166, 0.8521], ["Ga", 0.4578, 0.9715, 0.8544], ["Sn", 0.6358, 0.1765, 0.5336], ["O", 0.808, 0.2764, 0.9694], ["O", 0.6849, 0.7526, 0.8944], ["O", 0.6975, 0.0064, 0.992], ["O", 0.3124, 0.7466, 0.0118], ["O", 0.0355, 0.4409, 0.905], ["O", 0.1097, 0.1983, 0.8512]]}, "run_times": ["r²SCAN and HSE06 on the channel's crystal in our DFT code (4 atoms): 11 s on 16 vCPUs (Intel Xeon).", "melt, quench and vibrations of the glass with PET-MAD, 6 runs (117 atoms): 2,495 to 3,438 s each on 4 vCPUs (AMD EPYC).", "r²SCAN relaxation of the glass in our DFT code, 6 runs (117 atoms): 201 to 480 s each on 16 vCPUs (AMD EPYC, Intel Xeon).", "levels of the glass in our DFT code, once with HSE06 and twice with dielectric-dependent PBE0, 6 runs (117 atoms): 393 to 730 s each on 16 vCPUs (AMD EPYC, Intel Xeon).", "melt and quench of the insulator on the channel with PET-MAD, 10 runs (307 atoms): 1,195 to 2,405 s each on 16 vCPUs (AMD EPYC, Intel Xeon).", "r²SCAN relaxation of the stack in our DFT code, 10 runs (397 atoms): 407 to 782 s each on 16 vCPUs (AMD EPYC, Intel Xeon)."]}